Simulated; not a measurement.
{"formula": "Zr5Ti4Ir4", "space_group": "I4/m", "property": "relaxed structure and formation energy", "method": {"name": "r²SCAN", "program": "dft", "known_error": "On alloys and other crystals with few anions or none in our tests, it missed measured formation enthalpies by 0.05 eV per atom and volumes by 1.5% on average. Its competing phases and elements may have used any of our builds. Put on one zero, their energies agreed within 0.13 meV per atom in nine of ten, but about one magnetic run in fifty ended in another state."}, "notes": ["A learned potential took the relaxation's first steps, and DFT finished it. No distortion of lower symmetry was looked for, except any that an order of spins or orbitals brings, so the crystal may be unstable against one.", "The values with spin–orbit coupling rest on a further run, with no atom moved. All the others leave it out.", "The hull is built from a list of measured and predicted phases of these elements, in the same method. Most of those were relaxed by a learned potential and then loosely by DFT, which in a few left the potential's cell as it was.", "In our tests the cohesive energies of 22 transition metals missed by 0.4 eV per atom on average, and a compound carries its elements' errors in proportion.", "The states at the Fermi level are averaged over about 0.1 eV.", "A label such as Zr1 counts that element's sites, in the structure's order.", "The formation energy is relative to ω-Zr (lower in r²SCAN than its usual form), ω-Ti (lower in r²SCAN than its usual form) and fcc Ir.", "Our list of phases has no other structure of this formula, so none was compared."], "structure": {"cell": {"a": 10.644, "c": 4.312}, "sites": [["Zr", "2a", 0, 0, 0], ["Zr", "8h", 0.3078, 0.3699, 0], ["Ti", "8h", 0.1017, 0.5817, 0], ["Ir", "8h", 0.0795, 0.2601, 0]], "relaxed_in": "r²SCAN", "before_relaxation": {"source": "a calculated one from the Alexandria database", "space_group": "I4/m", "cell": {"a": 10.7, "c": 4.3}, "sites": [["Zr", "2a", 0, 0, 0], ["Zr", "8h", 0.3079, 0.3708, 0], ["Ti", "8h", 0.1025, 0.5807, 0], ["Ir", "8h", 0.0785, 0.2601, 0]]}}, "values": {"formation_energy_eV_per_atom": -0.704, "energy_above_hull_meV_per_atom": 69, "cohesive_energy_eV_per_atom": 6.53, "band_gap_eV": 0.0, "states_at_fermi_level_per_eV_per_atom": 0.71, "unenhanced_sommerfeld_coefficient_mJ_per_K2_per_mol_of_atoms": 1.68, "density_g_per_cm3": 9.63, "volume_Å3_per_atom": 18.79, "magnetic_order": "none", "formation_energy_with_spin_orbit_eV_per_atom": -0.709, "band_gap_with_spin_orbit_eV": 0.0, "states_at_fermi_level_with_spin_orbit_per_eV_per_atom": 0.71, "dimensions_of_bonding": 3, "is_polar": false, "nearest_neighbours_Å": {"Ti–Ir": 2.56, "Zr–Ir": 2.7}, "neighbours": {"Zr1": "4 Ir at 2.90 Å and 8 Zr at 3.28 Å [cuboctahedron]", "Zr2": "5 Ir (1 at 2.70, 2 at 2.83 and 2 at 3.19 Å), 4 Ti (1 at 3.09, 1 at 3.15 and 2 at 3.25 Å) and 6 Zr (2 at 3.28, 2 at 3.49 and 2 at 3.56 Å)", "Ti": "3 Ir (1 at 2.56 and 2 at 2.61 Å), 5 Ti (1 at 2.78 and 4 at 2.92 Å) and 4 Zr (1 at 3.09, 1 at 3.15 and 2 at 3.25 Å)", "Ir": "3 Ti (1 at 2.56 and 2 at 2.61 Å) and 6 Zr at 2.70 to 3.19 Å"}, "lowest_mixture_of_other_formulas": [{"formula": "ZrTiIr", "space_group": "Imma", "share_of_atoms": 0.923, "formation_energy_eV_per_atom": -0.837, "structure_is_from": "Alexandria"}, {"formula": "Zr", "share_of_atoms": 0.077}], "energy_above_that_mixture_meV_per_atom": 69}, "notes_on_the_results": {"notes": ["No lower state came from starting with parallel or opposed spins."]}, "run_times": {"relaxation_and_ground_state": ["The learned potential PET-MAD, first guess at the structure, which DFT may not use (13 atoms): 13 s on 4 vCPUs (AMD EPYC).", "r²SCAN single point, 3 runs (13 atoms): from 13 s (160 k-points, light settings) to 24 s (192 k-points, light settings) on 4 vCPUs (Intel Xeon), summing to 54 s.", "r²SCAN single point, 9 runs: from 5 s (13 atoms, 160 k-points, spin-polarised, light settings) to 84 s (26 atoms, 96 k-points, spin-polarised, light settings) on 16 vCPUs (AMD EPYC), summing to 2.8 min.", "r²SCAN relaxation, 2 runs (13 atoms): 8 s (160 k-points, 6 steps) and 9 s (375 k-points, 4 steps) on 16 vCPUs (AMD EPYC).", "r²SCAN single point with band energies (13 atoms, 180 k-points, bands at 166 k-points): 20 s on 16 vCPUs (Intel Xeon).", "r²SCAN single point with density of states (13 atoms, 81 k-points, 648-point k-mesh for the density of states): 13 s on 16 vCPUs (Intel Xeon).", "r²SCAN+SOC single point with density of states (13 atoms, 81 k-points, 648-point k-mesh for the density of states): 39 s on 16 vCPUs (Intel Xeon).", "Together these used 74 vCPU-minutes."]}}